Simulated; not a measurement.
{"series": "Sc(cyclo[C(CH2)CHCHCHCH])*, on the clean faces of conductors", "what_changes": "the face", "about": "These values are gathered from the members' own records, and the series may have further members that aren't given here. A pair of members is compared in the methods that have both. The methods disagree on it if two put it in opposite orders, each by more than any stated margin, and it's otherwise too close to tell if one is within that margin. Signs are counted likewise. A percentage is null where the mean size is within the margin. Agreement between methods doesn't show that they're right.", "quantities": [{"quantity": "the energy of Sc(solid) + 6 CH4(g) → Sc(cyclo[C(CH2)CHCHCHCH])* + 9 H2(g), in eV", "methods_and_checks": ["Plane-wave PAW DFT. rev-vdW-DF2 made the structures and vibrations, from starts that learned potentials proposed, and r²SCAN+rVV10, optB88-vdW and RPBE are single points on those structures. optB88-vdW is close kin to rev-vdW-DF2, so their agreement shows little, and RPBE has no dispersion, so it binds large fragments too weakly. A star marks what is adsorbed. Each fragment is alone in its cell on a clean face, where a film that grows is crowded and rough. Energies are electronic, with no zero-point energy unless they say so. Against 9 binding energies of H, O and small molecules on Ru, Rh and Ir, derived from measurements, the mean absolute error was 0.33 eV (29% of the mean size) in rev-vdW-DF2, 0.49 (43%) in r²SCAN+rVV10, 0.33 (29%) in optB88-vdW and 0.29 (25%) in RPBE. In rev-vdW-DF2, all of them were too strong. RPBE's error is mostly that of NH₃ and two alkanes, which it binds too weakly or not at all. In rev-vdW-DF2, 7 differences between them of over 0.2 eV (0.61 on average) were 25% off, and 100% had the right sign. So rev-vdW-DF2 missed our pass mark (0.2 eV and 25%, with differences under 50% off and 85% right in sign). Trends between faces are barely tested. No measured case had a halogen, a precursor or a large ligand, or was on Mo or a compound. In all 26 whole reactions that were checked against tabulated enthalpies (of metal halides, carbonyls and RuO₄), all four methods put the way from the gaseous precursor to the film too far uphill, by a mean 1.6 to 1.9 eV a molecule (47% to 57% of the mean size). Their spread doesn't show this error, and how it's shared among the steps is unknown."], "members": [{"member": "Al₃Sc(111)", "rev-vdW-DF2": 4.62, "r²SCAN+rVV10": 5.23, "optB88-vdW": 4.58, "RPBE": 6.2}, {"member": "ScSi(010)", "rev-vdW-DF2": 5.02, "r²SCAN+rVV10": 5.67, "optB88-vdW": 4.91, "RPBE": 6.62}], "agreement": {"margin": 0.05, "all methods but RPBE": {"on_each_member's_sign": {"agree": 2, "disagree": 0}, "on_each_pair's_order": {"agree": 1, "disagree": 0}}, "all methods": {"on_each_member's_sign": {"agree": 2, "disagree": 0}, "on_each_pair's_order": {"agree": 1, "disagree": 0}}, "r²SCAN+rVV10 against rev-vdW-DF2": {"on_each_member's_sign": {"agree": 2, "disagree": 0}, "on_each_pair's_order": {"agree": 1, "disagree": 0}, "mean_difference": 0.63, "mean_absolute_difference_as_percent_of_the_mean_size": 13.1, "mean_absolute_difference_in_changes_between_members_as_percent_of_their_mean_size": 10.0}, "optB88-vdW against rev-vdW-DF2": {"on_each_member's_sign": {"agree": 2, "disagree": 0}, "on_each_pair's_order": {"agree": 1, "disagree": 0}, "mean_difference": -0.075, "mean_absolute_difference_as_percent_of_the_mean_size": 1.6, "mean_absolute_difference_in_changes_between_members_as_percent_of_their_mean_size": 17.5}, "RPBE against rev-vdW-DF2": {"on_each_member's_sign": {"agree": 2, "disagree": 0}, "on_each_pair's_order": {"agree": 1, "disagree": 0}, "mean_difference": 1.59, "mean_absolute_difference_as_percent_of_the_mean_size": 33.0, "mean_absolute_difference_in_changes_between_members_as_percent_of_their_mean_size": 5.0}}}]}